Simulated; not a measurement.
{"material": "Tl(0001) on Mo-ended MoC(0001) (tungsten carbide structure)", "family": "metal films on conducting carbides and nitrides", "design": {"metal": "Tl(0001)", "substrate": "MoC(0001):Mo"}, "interface": "Tl(0001) on Mo-ended MoC(0001) (tungsten carbide structure)", "metal_structure": "hcp", "model": "A clean film on a clean face, at 0 K. It is strained to a common cell with at least six of its atoms to a layer, and never to a smaller one or a multiple of that, even where the two lattices match, so it usually meets the face at many different sites. The work of adhesion is the work to part them, or twice the metal's surface energy if that is less. The contact angle follows from it by the Young–Dupré equation.", "method": "r²SCAN+rVV10 with PAW at 450 eV, in the DFT code. The learned potential PET-MAD searched for the face's reconstruction and the film's placing, and DFT relaxed the lowest that it found, with the ceramic's lower half held and the film's outer layers rigid. There is no dipole correction. Each material's crystal and surface energy, and an insulator's band edges, were calculated once beforehand, and aren't among this design's timed runs.", "check_against_measurements": {"summary": "The work of adhesion was compared with published wetting, mostly read at second hand (Samsonov 1980, Xiao 1996, Nicholas 1998, Frage 2002, and others). Nearly all is of liquid drops, whose works were divided by 0.78, the median ratio of the liquids' measured tensions to the calculated surface energies. Only six pairs on these crystals were scored, too few for a verdict. Changes between Ag, Cu, Co and Ni on TiN were 0.89 J/m² off, against 1.68 for predicting none. The one change of substrate was 2.7 J/m² off, against a single doubtful angle for Co on ZrN, so the least change is supported only for a change of metal. On TiN and TiC, Ag, Cu, Co and Sn came out 0.5 to 1.2 J/m² too high. Pairs that reacted in the laboratory or were disputed were left out, though some are allowed here, such as Co on TiC. The angle was not scored, and the height is unchecked. Those six are all on the rock salt structure. Two that were found later, Cu on Mo₂C and Ag on Ti₂SnC, were missed by 0.1 and 0.2 J/m². The second was calculated to wet fully, so its value is just twice silver's surface energy. The other structures are unchecked, as are films of Sb, Bi and compounds.", "properties": {"work of adhesion": {"bar": "missed, with an error in a change of 1.30 J/m² where at most 0.45 was allowed, on 4 independent changes where 8 were needed", "least_change_taken_as_resolved": "1.5 J/m²"}}}, "warnings": ["This face's ending names its highest atoms, or an ionic crystal's highest cation, which needn't make up its whole outer plane."], "work_of_adhesion_J_per_m2": 0.94, "work_to_part_J_per_m2": 2.11, "work_to_part_before_sides_relax_J_per_m2": 2.25, "work_to_part_by_PET_MAD_J_per_m2": 1.97, "given_back_as_sides_relax_J_per_m2": {"film": 0.13, "ceramic": 0.01}, "contact_angle_degrees": 0, "metal_surface_energy_J_per_m2": 0.47, "ceramic_surface_energy_mean_of_both_faces_J_per_m2": 5.04, "first_layer_above_highest_ceramic_atom_angstrom": 2.51, "first_layer_to_nearest_ceramic_atom": {"Tl–Mo": {"least_angstrom": 2.8, "mean_angstrom": 2.89, "film_atoms": 9, "film_atoms_near_the_least": 9, "near_means_within_angstrom": 0.35}, "Tl–C": {"least_angstrom": 3.82, "mean_angstrom": 3.98, "film_atoms": 9, "film_atoms_near_the_least": 9, "near_means_within_angstrom": 0.35}}, "in_the_top_angstrom_of_a_cell_of_the_bare_face": "1 Mo", "area_angstrom2": 95.1, "film_principal_strains": [0.001, 0.001], "angle_as_laid_between_film_shortest_in_plane_bond_and_face_shortest_repeat_degrees": 13.9, "k_mesh": [3, 3, 1], "crystals": ["MoC is indexed in P-6m2, with a = 2.906 Å, c = 2.815 Å, as DFT relaxed it. It started from the Materials Project's entry mp-2305, which PET-MAD relaxed first."], "structure_relaxed_by_PET_MAD": {"cell_angstrom": [[-10.171, 2.517, 0.0], [-7.265, -7.55, 0.0], [0.0, 0.0, 28.646]], "elements": ["Mo", "Mo", "Mo", "Mo", "Mo", "Mo", "Mo", "Mo", "Mo", "Mo", "Mo", "Mo", "Mo", "C", "C", "C", "C", "C", "C", "C", "C", "C", "C", "C", "C", "C", "Mo", "Mo", "Mo", "Mo", "Mo", "Mo", "Mo", "Mo", "Mo", "Mo", "Mo", "Mo", "Mo", "C", "C", "C", "C", "C", "C", "C", "C", "C", "C", "C", "C", "C", "Mo", "Mo", "Mo", "Mo", "Mo", "Mo", "Mo", "Mo", "Mo", "Mo", "Mo", "Mo", "Mo", "C", "C", "C", "C", "C", "C", "C", "C", "C", "C", "C", "C", "C", "Tl", "Tl", "Tl", "Tl", "Tl", "Tl", "Tl", "Tl", "Tl", "Tl", "Tl", "Tl", "Tl", "Tl", "Tl", "Tl", "Tl", "Tl", "Tl", "Tl", "Tl", "Tl", "Tl", "Tl", "Tl", "Tl", "Tl", "Tl", "Tl", "Tl", "Tl", "Tl", "Tl", "Tl", "Tl", "Tl"], "positions_angstrom": [[-14.546, -5.04, 12.201], [-13.073, -2.512, 12.22], [-11.617, 0.0, 12.204], [-11.632, -5.046, 12.208], [-10.155, -2.538, 12.212], [-8.725, -0.025, 12.193], [-8.697, -5.041, 12.205], [-7.235, -2.536, 12.178], [-5.836, 0.001, 12.182], [-5.793, -5.037, 12.196], [-4.346, -2.491, 12.197], [-2.909, 0.012, 12.208], [-10.166, 2.508, 12.214], [-7.285, 0.838, 10.851], [-13.08, -4.188, 10.862], [-11.613, -1.69, 10.866], [-4.375, 0.84, 10.858], [-10.173, -4.207, 10.863], [-8.709, -1.706, 10.856], [-8.715, -6.712, 10.87], [-7.249, -4.208, 10.851], [-5.803, -1.672, 10.847], [-15.982, -4.195, 10.86], [-4.34, -4.181, 10.858], [-2.895, -1.667, 10.86], [-10.17, 0.829, 10.864], [-14.534, -5.032, 9.418], [-13.074, -2.515, 9.428], [-11.622, 0.0, 9.42], [-11.627, -5.033, 9.424], [-10.17, -2.523, 9.426], [-8.722, -0.005, 9.419], [-8.716, -5.037, 9.422], [-7.261, -2.521, 9.41], [-5.816, 0.002, 9.412], [-5.806, -5.035, 9.417], [-4.353, -2.512, 9.417], [-2.906, 0.004, 9.426], [-0.001, -0.001, 9.429], [-7.265, 0.839, 8.069], [-13.077, -4.194, 8.069], [-11.624, -1.678, 8.069], [-4.359, 0.839, 8.069], [-10.171, -4.194, 8.069], [-8.718, -1.678, 8.069], [-8.718, -6.711, 8.069], [-7.265, -4.194, 8.069], [-5.812, -1.678, 8.069], [-15.983, -4.194, 8.069], [-4.359, -4.194, 8.069], [-2.906, -1.678, 8.069], [-10.171, 0.839, 8.069], [-14.53, -5.032, 6.581], [-13.077, -2.516, 6.581], [-11.624, 0.001, 6.581], [-11.624, -5.032, 6.581], [-10.171, -2.516, 6.581], [-8.718, 0.001, 6.581], [-8.718, -5.032, 6.581], [-7.265, -2.516, 6.581], [-5.812, 0.001, 6.581], [-5.812, -5.032, 6.581], [-4.359, -2.516, 6.581], [-2.906, 0.001, 6.581], [-7.265, -7.549, 6.581], [-7.264, 0.84, 5.5], [-13.076, -4.193, 5.5], [-11.623, -1.677, 5.5], [-4.358, 0.84, 5.5], [-10.17, -4.193, 5.5], [-8.717, -1.677, 5.5], [-8.717, -6.71, 5.5], [-7.264, -4.193, 5.5], [-5.811, -1.677, 5.5], [-15.982, -4.193, 5.5], [-4.358, -4.193, 5.5], [-2.905, -1.677, 5.5], [-10.17, 0.84, 5.5], [-19.164, -5.956, 14.716], [-17.162, -3.216, 14.713], [-21.989, -8.661, 14.769], [-15.698, -6.317, 14.73], [-13.332, -4.198, 14.705], [-18.546, -9.097, 14.724], [-22.364, -5.224, 14.797], [-20.31, -2.4, 14.729], [-25.447, -7.136, 14.811], [-21.057, -5.948, 17.558], [-18.806, -3.364, 17.489], [-23.706, -8.344, 17.517], [-17.698, -6.755, 17.453], [-15.399, -4.138, 17.377], [-20.257, -9.259, 17.494], [-24.542, -5.042, 17.492], [-22.166, -2.578, 17.478], [-27.121, -7.57, 17.52], [-19.628, -4.926, 20.388], [-17.206, -2.409, 20.388], [-22.05, -7.442, 20.388], [-16.238, -5.764, 20.388], [-13.816, -3.248, 20.388], [-18.659, -8.281, 20.388], [-23.018, -4.087, 20.388], [-20.597, -1.57, 20.388], [-25.44, -6.603, 20.388], [-21.565, -5.485, 23.146], [-19.144, -2.968, 23.146], [-23.987, -8.002, 23.146], [-18.175, -6.324, 23.146], [-15.753, -3.807, 23.146], [-20.597, -8.84, 23.146], [-24.956, -4.646, 23.146], [-22.534, -2.129, 23.146], [-27.377, -7.163, 23.146]]}, "structure_relaxed_by_DFT": {"cell_angstrom": [[-10.171, 2.517, 0.0], [-7.265, -7.55, 0.0], [0.0, 0.0, 28.646]], "elements": ["Mo", "Mo", "Mo", "Mo", "Mo", "Mo", "Mo", "Mo", "Mo", "Mo", "Mo", "Mo", "Mo", "C", "C", "C", "C", "C", "C", "C", "C", "C", "C", "C", "C", "C", "Mo", "Mo", "Mo", "Mo", "Mo", "Mo", "Mo", "Mo", "Mo", "Mo", "Mo", "Mo", "Mo", "C", "C", "C", "C", "C", "C", "C", "C", "C", "C", "C", "C", "C", "Mo", "Mo", "Mo", "Mo", "Mo", "Mo", "Mo", "Mo", "Mo", "Mo", "Mo", "Mo", "Mo", "C", "C", "C", "C", "C", "C", "C", "C", "C", "C", "C", "C", "C", "Tl", "Tl", "Tl", "Tl", "Tl", "Tl", "Tl", "Tl", "Tl", "Tl", "Tl", "Tl", "Tl", "Tl", "Tl", "Tl", "Tl", "Tl", "Tl", "Tl", "Tl", "Tl", "Tl", "Tl", "Tl", "Tl", "Tl", "Tl", "Tl", "Tl", "Tl", "Tl", "Tl", "Tl", "Tl", "Tl"], "positions_angstrom": [[-14.551, -5.05, 12.216], [-13.088, -2.508, 12.242], [-11.632, 0.014, 12.223], [-11.634, -5.047, 12.232], [-10.15, -2.534, 12.242], [-8.721, -0.021, 12.216], [-8.693, -5.029, 12.227], [-7.231, -2.539, 12.212], [-5.849, 0.001, 12.208], [-5.816, -5.041, 12.215], [-4.357, -2.476, 12.218], [-2.923, 0.013, 12.236], [-10.168, 2.502, 12.244], [-7.284, 0.836, 10.88], [-13.084, -4.187, 10.904], [-11.615, -1.683, 10.91], [-4.374, 0.839, 10.898], [-10.175, -4.205, 10.904], [-8.71, -1.697, 10.897], [-8.718, -6.716, 10.913], [-7.258, -4.202, 10.884], [-5.811, -1.672, 10.884], [-15.993, -4.196, 10.896], [-4.354, -4.179, 10.903], [-2.901, -1.663, 10.894], [-10.17, 0.834, 10.899], [-14.533, -5.033, 9.43], [-13.076, -2.515, 9.439], [-11.623, -0.002, 9.433], [-11.627, -5.033, 9.435], [-10.171, -2.522, 9.438], [-8.721, -0.005, 9.428], [-8.719, -5.037, 9.432], [-7.264, -2.521, 9.426], [-5.816, 0.001, 9.424], [-5.809, -5.034, 9.429], [-4.356, -2.514, 9.428], [-2.907, 0.002, 9.433], [-0.003, -0.002, 9.435], [-7.265, 0.839, 8.069], [-13.077, -4.194, 8.069], [-11.624, -1.678, 8.069], [-4.359, 0.839, 8.069], [-10.171, -4.194, 8.069], [-8.718, -1.678, 8.069], [-8.718, -6.711, 8.069], [-7.265, -4.194, 8.069], [-5.812, -1.678, 8.069], [-15.983, -4.194, 8.069], [-4.359, -4.194, 8.069], [-2.906, -1.678, 8.069], [-10.171, 0.839, 8.069], [-14.53, -5.032, 6.581], [-13.077, -2.516, 6.581], [-11.624, 0.001, 6.581], [-11.624, -5.032, 6.581], [-10.171, -2.516, 6.581], [-8.718, 0.001, 6.581], [-8.718, -5.032, 6.581], [-7.265, -2.516, 6.581], [-5.812, 0.001, 6.581], [-5.812, -5.032, 6.581], [-4.359, -2.516, 6.581], [-2.906, 0.001, 6.581], [-7.265, -7.549, 6.581], [-7.264, 0.84, 5.5], [-13.076, -4.193, 5.5], [-11.623, -1.677, 5.5], [-4.358, 0.84, 5.5], [-10.17, -4.193, 5.5], [-8.717, -1.677, 5.5], [-8.717, -6.71, 5.5], [-7.264, -4.193, 5.5], [-5.811, -1.677, 5.5], [-15.982, -4.193, 5.5], [-4.358, -4.193, 5.5], [-2.905, -1.677, 5.5], [-10.17, 0.84, 5.5], [-19.162, -5.905, 14.747], [-17.263, -3.219, 14.746], [-22.147, -8.722, 14.756], [-15.777, -6.2, 14.754], [-13.322, -4.202, 14.724], [-18.697, -9.072, 14.72], [-22.27, -5.288, 14.808], [-20.319, -2.288, 14.755], [-25.603, -6.905, 14.804], [-21.091, -5.895, 17.632], [-18.905, -3.29, 17.595], [-23.86, -8.248, 17.515], [-17.708, -6.685, 17.52], [-15.46, -4.018, 17.482], [-20.372, -9.15, 17.546], [-24.525, -4.946, 17.489], [-22.237, -2.513, 17.574], [-27.244, -7.492, 17.583], [-19.567, -4.999, 20.373], [-17.146, -2.482, 20.373], [-21.989, -7.516, 20.373], [-16.177, -5.838, 20.373], [-13.755, -3.321, 20.373], [-18.599, -8.354, 20.373], [-22.958, -4.16, 20.373], [-20.536, -1.643, 20.373], [-25.379, -6.677, 20.373], [-21.505, -5.558, 23.131], [-19.083, -3.042, 23.131], [-23.926, -8.075, 23.131], [-18.114, -6.397, 23.131], [-15.693, -3.88, 23.131], [-20.536, -8.914, 23.131], [-24.895, -4.719, 23.131], [-22.473, -2.203, 23.131], [-27.317, -7.236, 23.131]]}, "work_of_adhesion_is_capped": "The calculated work to part is larger than the metal's own work of cohesion, so the work of adhesion is the latter. The work to part is the interface's, and a margin of under about 0.1 J/m² doesn't settle which would break first.", "run_times": ["search of a film's placings with PET-MAD (114 atoms): 58 s on 16 vCPUs (AMD EPYC).", "r²SCAN+rVV10 relaxation of a slab, 5 runs (36 to 114 atoms): 62 to 571 s each on 16 vCPUs (AMD EPYC, Intel Xeon)."]}